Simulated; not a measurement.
{"series": "ZrO2 with n Sc on cation sites and n V on cation sites, in a cell of 32 formula units, stress-free", "what_changes": "the number n", "about": "These values are gathered from the members' own records, and the series may have further members that aren't given here. A pair of members is compared in the methods that have both. The methods disagree on it if two put it in opposite orders, each by more than any stated margin, and it's otherwise too close to tell if one is within that margin. Signs are counted likewise. A percentage is null where the mean size is within the margin. Agreement between methods doesn't show that they're right.", "quantities": [{"quantity": "the monoclinic (P2₁/c) phase's energy over the polar phase's, in meV per formula unit", "methods_and_checks": ["DFT, from structures that the learned potential PET-MAD proposed. Each semilocal functional has its own relaxations, and any other method is a single point on those of r²SCAN+rVV10. The nearest checks against measurements follow, for r²SCAN+rVV10. The tetragonal phase's energy over the monoclinic's at 0 K, against the heats of that change in hot HfO2 and ZrO2: 28% too high on 2 values (mark 30%); the change is 98% off. This missed our marks. Whether the dopants with which one lab found a high remanent polarisation (Y, La, Sr, Ba, Nd, Sm and Er) favour polar over monoclinic HfO2, at 6.25%, more than those with a low one (Al, Ga, In, Mg, Co and Ni): 42 of 42 pairs go the right way. This met our marks. The order within either group wasn't tested. Which way HfO2's phases move with more Y, Sr, Ba, Mg or Ce, against experiment: 5 of 6 go the right way. This met our marks. The wrong one is Mg's."], "members": [{"member": "n = 0 (Zr32O64)", "r²SCAN+rVV10": -34.2, "r²SCAN": -50.4, "PBEsol": -52.7, "LDA": -39.5, "HSE06": -62.7, "RPA@r²SCAN": -39.3}, {"member": "n = 1 (Zr30ScVO64)", "r²SCAN+rVV10": -30.2, "r²SCAN": -45.6, "PBEsol": -48.8, "LDA": -38.0, "HSE06": -57.7}, {"member": "n = 2 (Zr28Sc2V2O64)", "r²SCAN+rVV10": -27.9, "r²SCAN": -40.7, "PBEsol": -45.9, "LDA": -37.0, "HSE06": -51.5}, {"member": "n = 3 (Zr26Sc3V3O64)", "r²SCAN+rVV10": -23.9, "r²SCAN": -37.3, "PBEsol": -38.9, "LDA": -30.0, "HSE06": -48.4}], "agreement": {"margin": 2.0, "all methods": {"on_each_member's_sign": {"agree": 4, "disagree": 0}, "on_each_pair's_order": {"agree": 4, "disagree": 0, "too_close_to_tell": 2}}, "r²SCAN against r²SCAN+rVV10": {"on_each_member's_sign": {"agree": 4, "disagree": 0}, "on_each_pair's_order": {"agree": 6, "disagree": 0}, "mean_difference": -14.4, "mean_absolute_difference_as_percent_of_the_mean_size": 49.7, "mean_absolute_difference_in_changes_between_members_as_percent_of_their_mean_size": 36.7}, "PBEsol against r²SCAN+rVV10": {"on_each_member's_sign": {"agree": 4, "disagree": 0}, "on_each_pair's_order": {"agree": 6, "disagree": 0}, "mean_difference": -17.5, "mean_absolute_difference_as_percent_of_the_mean_size": 60.3, "mean_absolute_difference_in_changes_between_members_as_percent_of_their_mean_size": 34.0}, "LDA against r²SCAN+rVV10": {"on_each_member's_sign": {"agree": 4, "disagree": 0}, "on_each_pair's_order": {"agree": 4, "disagree": 0, "too_close_to_tell": 2}, "mean_difference": -7.08, "mean_absolute_difference_as_percent_of_the_mean_size": 24.4, "mean_absolute_difference_in_changes_between_members_as_percent_of_their_mean_size": 39.5}, "HSE06 against r²SCAN+rVV10": {"on_each_member's_sign": {"agree": 4, "disagree": 0}, "on_each_pair's_order": {"agree": 6, "disagree": 0}, "mean_difference": -26.0, "mean_absolute_difference_as_percent_of_the_mean_size": 89.6, "mean_absolute_difference_in_changes_between_members_as_percent_of_their_mean_size": 53.3}}}, {"quantity": "the tetragonal (P4₂/nmc) phase's energy over the polar phase's, in meV per formula unit", "methods_and_checks": ["DFT, from structures that the learned potential PET-MAD proposed. Each semilocal functional has its own relaxations, and any other method is a single point on those of r²SCAN+rVV10. The nearest checks against measurements follow, for r²SCAN+rVV10. The tetragonal phase's energy over the monoclinic's at 0 K, against the heats of that change in hot HfO2 and ZrO2: 28% too high on 2 values (mark 30%); the change is 98% off. This missed our marks. Whether the dopants with which one lab found a high remanent polarisation (Y, La, Sr, Ba, Nd, Sm and Er) favour polar over monoclinic HfO2, at 6.25%, more than those with a low one (Al, Ga, In, Mg, Co and Ni): 42 of 42 pairs go the right way. This met our marks. The order within either group wasn't tested. Which way HfO2's phases move with more Y, Sr, Ba, Mg or Ce, against experiment: 5 of 6 go the right way. This met our marks. The wrong one is Mg's."], "members": [{"member": "n = 0 (Zr32O64)", "r²SCAN+rVV10": 26.8, "r²SCAN": 30.4, "PBEsol": 26.0, "LDA": 10.1, "HSE06": 31.7, "RPA@r²SCAN": 24.3}, {"member": "n = 1 (Zr30ScVO64)", "r²SCAN+rVV10": 1.5, "r²SCAN": 5.9, "PBEsol": 3.2, "LDA": -12.6, "HSE06": 5.2}, {"member": "n = 2 (Zr28Sc2V2O64)", "r²SCAN+rVV10": -19.8, "r²SCAN": -15.9, "PBEsol": -16.1, "LDA": -26.2, "HSE06": -18.0}, {"member": "n = 3 (Zr26Sc3V3O64)", "r²SCAN+rVV10": -33.9, "r²SCAN": -31.1, "PBEsol": -25.5, "LDA": -34.3, "HSE06": -32.8}], "agreement": {"margin": 2.0, "all methods": {"on_each_member's_sign": {"agree": 3, "disagree": 1}, "on_each_pair's_order": {"agree": 6, "disagree": 0}}, "r²SCAN against r²SCAN+rVV10": {"on_each_member's_sign": {"agree": 3, "disagree": 0, "too_close_to_tell": 1}, "on_each_pair's_order": {"agree": 6, "disagree": 0}, "mean_difference": 3.67, "mean_absolute_difference_as_percent_of_the_mean_size": 17.9, "mean_absolute_difference_in_changes_between_members_as_percent_of_their_mean_size": 2.5}, "PBEsol against r²SCAN+rVV10": {"on_each_member's_sign": {"agree": 3, "disagree": 0, "too_close_to_tell": 1}, "on_each_pair's_order": {"agree": 6, "disagree": 0}, "mean_difference": 3.25, "mean_absolute_difference_as_percent_of_the_mean_size": 17.8, "mean_absolute_difference_in_changes_between_members_as_percent_of_their_mean_size": 14.6}, "LDA against r²SCAN+rVV10": {"on_each_member's_sign": {"agree": 3, "disagree": 0, "too_close_to_tell": 1}, "on_each_pair's_order": {"agree": 6, "disagree": 0}, "mean_difference": -9.4, "mean_absolute_difference_as_percent_of_the_mean_size": 45.9, "mean_absolute_difference_in_changes_between_members_as_percent_of_their_mean_size": 27.8}, "HSE06 against r²SCAN+rVV10": {"on_each_member's_sign": {"agree": 3, "disagree": 0, "too_close_to_tell": 1}, "on_each_pair's_order": {"agree": 6, "disagree": 0}, "mean_difference": 2.88, "mean_absolute_difference_as_percent_of_the_mean_size": 14.0, "mean_absolute_difference_in_changes_between_members_as_percent_of_their_mean_size": 6.5}}}, {"quantity": "the polar phase's gap, in eV", "methods_and_checks": ["DFT, from structures that the learned potential PET-MAD proposed. Each semilocal functional has its own relaxations, and any other method is a single point on those of r²SCAN+rVV10. The gap counts a defect's level. The nearest checks against measurements follow. The HSE06 gap, against a film of Hf0.5Zr0.5O2: 6% too high on 1 value (mark 10%). This met our marks."], "members": [{"member": "n = 0 (Zr32O64)", "r²SCAN+rVV10": 4.4, "r²SCAN": 4.4, "PBEsol": 3.87, "LDA": 3.9, "HSE06": 5.52, "G₀W₀@r²SCAN": 5.76}, {"member": "n = 1 (Zr30ScVO64)", "r²SCAN+rVV10": 2.03, "r²SCAN": 2.11, "PBEsol": 1.74, "LDA": 1.68, "HSE06": 3.19}, {"member": "n = 2 (Zr28Sc2V2O64)", "r²SCAN+rVV10": 2.21, "r²SCAN": 2.29, "PBEsol": 1.9, "LDA": 1.76, "HSE06": 3.38}, {"member": "n = 3 (Zr26Sc3V3O64)", "r²SCAN+rVV10": 2.02, "r²SCAN": 2.08, "PBEsol": 1.8, "LDA": 1.75, "HSE06": 3.18}], "agreement": {"margin": 0.03, "all methods": {"on_each_member's_sign": {"agree": 4, "disagree": 0}, "on_each_pair's_order": {"agree": 4, "disagree": 0, "too_close_to_tell": 2}}, "r²SCAN against r²SCAN+rVV10": {"on_each_member's_sign": {"agree": 4, "disagree": 0}, "on_each_pair's_order": {"agree": 5, "disagree": 0, "too_close_to_tell": 1}, "mean_difference": 0.055, "mean_absolute_difference_as_percent_of_the_mean_size": 2.1, "mean_absolute_difference_in_changes_between_members_as_percent_of_their_mean_size": 3.6}, "PBEsol against r²SCAN+rVV10": {"on_each_member's_sign": {"agree": 4, "disagree": 0}, "on_each_pair's_order": {"agree": 5, "disagree": 0, "too_close_to_tell": 1}, "mean_difference": -0.338, "mean_absolute_difference_as_percent_of_the_mean_size": 12.7, "mean_absolute_difference_in_changes_between_members_as_percent_of_their_mean_size": 13.0}, "LDA against r²SCAN+rVV10": {"on_each_member's_sign": {"agree": 4, "disagree": 0}, "on_each_pair's_order": {"agree": 4, "disagree": 0, "too_close_to_tell": 2}, "mean_difference": -0.393, "mean_absolute_difference_as_percent_of_the_mean_size": 14.7, "mean_absolute_difference_in_changes_between_members_as_percent_of_their_mean_size": 10.8}, "HSE06 against r²SCAN+rVV10": {"on_each_member's_sign": {"agree": 4, "disagree": 0}, "on_each_pair's_order": {"agree": 5, "disagree": 0, "too_close_to_tell": 1}, "mean_difference": 1.15, "mean_absolute_difference_as_percent_of_the_mean_size": 43.2, "mean_absolute_difference_in_changes_between_members_as_percent_of_their_mean_size": 2.0}}}, {"quantity": "the barrier to uniform reversal by the tetragonal structure, in meV per formula unit", "methods_and_checks": ["DFT, from structures that the learned potential PET-MAD proposed. Each semilocal functional has its own relaxations, and any other method is a single point on those of r²SCAN+rVV10. A barrier is its top over the starting state, so it leaves out the larger climb from any lower structure on the way. Barriers have no measured values. The nearest checks against measurements follow, for r²SCAN+rVV10. The steepest slope of a uniform reversal's energy against its polarisation, on the route where it's least, against the coercive fields along c of (111) HfO2 films with Ce, Y or Zr: 7.7 times as large on 5 values (mark 50%). This missed our marks. Films switch by nuclei and moving walls."], "members": [{"member": "n = 0 (Zr32O64)", "r²SCAN+rVV10": 42.2, "r²SCAN": 40.8, "PBEsol": 41.5, "LDA": 39.0, "HSE06": 41.1, "RPA@r²SCAN": 45.6}, {"member": "n = 1 (Zr30ScVO64)", "note": "Its own record lists a doubt. The free path reaches the same state as the route by the tetragonal structure over a lower top whose rows are also in step, so that band's barrier may be only an upper bound. The rest of the free path needn't be uniform, though.", "r²SCAN": 24.3, "PBEsol": 27.2, "LDA": 27.4, "HSE06": 23.8}, {"member": "n = 2 (Zr28Sc2V2O64)", "note": "Its own record lists a doubt. In r²SCAN+rVV10 the band by the tetragonal structure passes through a structure 20 meV per formula unit below both polar states. The barrier that is given counts from the start, and the climb out of that structure is larger.", "r²SCAN+rVV10": 11.4, "r²SCAN": 10.8, "PBEsol": 14.3, "LDA": 14.2, "HSE06": 10.6}, {"member": "n = 3 (Zr26Sc3V3O64)", "note": "Its own record lists a doubt. In r²SCAN the band by the tetragonal structure settled on another way than in r²SCAN+rVV10, so its top (24.5 meV per formula unit) isn't counted as this route's barrier.", "r²SCAN+rVV10": 20.1, "PBEsol": 23.4, "LDA": 17.1, "HSE06": 25.1}]}, {"quantity": "the barrier to uniform reversal across the cation planes, in meV per formula unit", "methods_and_checks": ["DFT, from structures that the learned potential PET-MAD proposed. Each semilocal functional has its own relaxations, and any other method is a single point on those of r²SCAN+rVV10. A barrier is its top over the starting state, so it leaves out the larger climb from any lower structure on the way. Barriers have no measured values. The nearest checks against measurements follow, for r²SCAN+rVV10. The steepest slope of a uniform reversal's energy against its polarisation, on the route where it's least, against the coercive fields along c of (111) HfO2 films with Ce, Y or Zr: 7.7 times as large on 5 values (mark 50%). This missed our marks. Films switch by nuclei and moving walls."], "members": [{"member": "n = 0 (Zr32O64)", "r²SCAN+rVV10": 129.1, "r²SCAN": 142.4, "PBEsol": 134.8, "LDA": 130.7, "HSE06": 163.8, "RPA@r²SCAN": 144.0}, {"member": "n = 1 (Zr30ScVO64)", "r²SCAN+rVV10": 124.9, "r²SCAN": 140.3, "PBEsol": 128.7, "LDA": 121.5, "HSE06": 162.2}, {"member": "n = 2 (Zr28Sc2V2O64)", "r²SCAN+rVV10": 107.3, "r²SCAN": 125.8, "PBEsol": 109.1, "LDA": 97.6, "HSE06": 148.5}, {"member": "n = 3 (Zr26Sc3V3O64)", "r²SCAN+rVV10": 102.9, "r²SCAN": 122.2, "PBEsol": 104.7, "LDA": 91.2, "HSE06": 143.9}], "agreement": {"margin": 2.0, "all methods": {"on_each_member's_sign": {"agree": 4, "disagree": 0}, "on_each_pair's_order": {"agree": 5, "disagree": 0, "too_close_to_tell": 1}}, "r²SCAN against r²SCAN+rVV10": {"on_each_member's_sign": {"agree": 4, "disagree": 0}, "on_each_pair's_order": {"agree": 6, "disagree": 0}, "mean_difference": 16.6, "mean_absolute_difference_as_percent_of_the_mean_size": 14.3, "mean_absolute_difference_in_changes_between_members_as_percent_of_their_mean_size": 21.9}, "PBEsol against r²SCAN+rVV10": {"on_each_member's_sign": {"agree": 4, "disagree": 0}, "on_each_pair's_order": {"agree": 6, "disagree": 0}, "mean_difference": 3.27, "mean_absolute_difference_as_percent_of_the_mean_size": 2.8, "mean_absolute_difference_in_changes_between_members_as_percent_of_their_mean_size": 14.2}, "LDA against r²SCAN+rVV10": {"on_each_member's_sign": {"agree": 4, "disagree": 0}, "on_each_pair's_order": {"agree": 6, "disagree": 0}, "mean_difference": -5.8, "mean_absolute_difference_as_percent_of_the_mean_size": 5.7, "mean_absolute_difference_in_changes_between_members_as_percent_of_their_mean_size": 48.0}, "HSE06 against r²SCAN+rVV10": {"on_each_member's_sign": {"agree": 4, "disagree": 0}, "on_each_pair's_order": {"agree": 5, "disagree": 0, "too_close_to_tell": 1}, "mean_difference": 38.5, "mean_absolute_difference_as_percent_of_the_mean_size": 33.2, "mean_absolute_difference_in_changes_between_members_as_percent_of_their_mean_size": 24.1}}}, {"quantity": "the barrier on the lowest free path found, in meV per formula unit", "methods_and_checks": ["DFT, from structures that the learned potential PET-MAD proposed. Each semilocal functional has its own relaxations, and any other method is a single point on those of r²SCAN+rVV10. A barrier is its top over the starting state, so it leaves out the larger climb from any lower structure on the way. On a free path the rows of atoms needn't reverse in step, so its barrier depends on the cell's size. The main method is r²SCAN+rVV10. The other methods have only the saddle that is highest in the main one. Barriers have no measured values. The nearest checks against measurements follow, for r²SCAN+rVV10. The steepest slope of a uniform reversal's energy against its polarisation, on the route where it's least, against the coercive fields along c of (111) HfO2 films with Ce, Y or Zr: 7.7 times as large on 5 values (mark 50%). This missed our marks. Films switch by nuclei and moving walls."], "members": [{"member": "n = 0 (Zr32O64)", "note": "Its rows are in step at its top.", "r²SCAN+rVV10": 42.2, "r²SCAN": 40.8, "PBEsol": 41.6, "LDA": 38.3, "HSE06": 40.9}, {"member": "n = 1 (Zr30ScVO64)", "note": "Its rows are in step at its top.", "r²SCAN+rVV10": 22.7, "r²SCAN": 21.7, "PBEsol": 22.8, "LDA": 20.7, "HSE06": 20.5}, {"member": "n = 2 (Zr28Sc2V2O64)", "r²SCAN+rVV10": 6.6, "r²SCAN": 6.2, "PBEsol": 8.4, "LDA": 8.2, "HSE06": 4.8}, {"member": "n = 3 (Zr26Sc3V3O64)", "note": "Not every route had a reversed state to search towards. Its own record lists a doubt. On the free path HSE06 has only a point at the r²SCAN+rVV10 top, and is much lower there. Its own top may lie elsewhere on that path and be higher.", "r²SCAN+rVV10": 7.0, "r²SCAN": 5.9, "PBEsol": 9.7, "LDA": 9.0, "HSE06": 4.4}], "agreement": {"margin": 2.0, "all methods": {"on_each_member's_sign": {"agree": 4, "disagree": 0}, "on_each_pair's_order": {"agree": 5, "disagree": 0, "too_close_to_tell": 1}}, "r²SCAN against r²SCAN+rVV10": {"on_each_member's_sign": {"agree": 4, "disagree": 0}, "on_each_pair's_order": {"agree": 5, "disagree": 0, "too_close_to_tell": 1}, "mean_difference": -0.975, "mean_absolute_difference_as_percent_of_the_mean_size": 5.0, "mean_absolute_difference_in_changes_between_members_as_percent_of_their_mean_size": 2.5}, "PBEsol against r²SCAN+rVV10": {"on_each_member's_sign": {"agree": 4, "disagree": 0}, "on_each_pair's_order": {"agree": 5, "disagree": 0, "too_close_to_tell": 1}, "mean_difference": 1.0, "mean_absolute_difference_as_percent_of_the_mean_size": 6.6, "mean_absolute_difference_in_changes_between_members_as_percent_of_their_mean_size": 9.5}, "LDA against r²SCAN+rVV10": {"on_each_member's_sign": {"agree": 4, "disagree": 0}, "on_each_pair's_order": {"agree": 5, "disagree": 0, "too_close_to_tell": 1}, "mean_difference": -0.575, "mean_absolute_difference_as_percent_of_the_mean_size": 12.1, "mean_absolute_difference_in_changes_between_members_as_percent_of_their_mean_size": 17.4}, "HSE06 against r²SCAN+rVV10": {"on_each_member's_sign": {"agree": 4, "disagree": 0}, "on_each_pair's_order": {"agree": 5, "disagree": 0, "too_close_to_tell": 1}, "mean_difference": -1.98, "mean_absolute_difference_as_percent_of_the_mean_size": 10.1, "mean_absolute_difference_in_changes_between_members_as_percent_of_their_mean_size": 3.5}}}, {"quantity": "the polarisation that reverses by the tetragonal structure, in μC/cm²", "methods_and_checks": ["DFT, from structures that the learned potential PET-MAD proposed. Each semilocal functional has its own relaxations, and any other method is a single point on those of r²SCAN+rVV10. The nearest checks against measurements follow, for r²SCAN+rVV10. The polarisation by the tetragonal route, against spontaneous ones inferred from Y-doped HfO2 films: 12% off on 3 values (mark 20%). This met our marks. That polarisation, against √3 times the remanent one of (111) HfO2 films with Ce, Y or Zr: 2.1 times as large on 5 values (mark 20%); the changes are 46% off; 2 of 2 go the right way. This missed our marks. A remanent value counts only the part of a film that is polar and switches."], "members": [{"member": "n = 0 (Zr32O64)", "r²SCAN+rVV10": 53.7, "r²SCAN": 51.7, "PBEsol": 54.5, "LDA": 56.4}, {"member": "n = 1 (Zr30ScVO64)", "r²SCAN+rVV10": 48.9, "r²SCAN": 46.3, "PBEsol": 50.0, "LDA": 52.8}, {"member": "n = 2 (Zr28Sc2V2O64)", "r²SCAN+rVV10": 41.9, "r²SCAN": 38.4, "PBEsol": 44.5, "LDA": 48.9}, {"member": "n = 3 (Zr26Sc3V3O64)", "r²SCAN+rVV10": 42.8, "r²SCAN": 40.7, "PBEsol": 43.9, "LDA": 47.3}], "agreement": {"margin": 0.3, "all methods": {"on_each_member's_sign": {"agree": 4, "disagree": 0}, "on_each_pair's_order": {"agree": 5, "disagree": 1}}, "r²SCAN against r²SCAN+rVV10": {"on_each_member's_sign": {"agree": 4, "disagree": 0}, "on_each_pair's_order": {"agree": 6, "disagree": 0}, "mean_difference": -2.55, "mean_absolute_difference_as_percent_of_the_mean_size": 5.4, "mean_absolute_difference_in_changes_between_members_as_percent_of_their_mean_size": 12.0}, "PBEsol against r²SCAN+rVV10": {"on_each_member's_sign": {"agree": 4, "disagree": 0}, "on_each_pair's_order": {"agree": 5, "disagree": 1}, "mean_difference": 1.4, "mean_absolute_difference_as_percent_of_the_mean_size": 3.0, "mean_absolute_difference_in_changes_between_members_as_percent_of_their_mean_size": 13.0}, "LDA against r²SCAN+rVV10": {"on_each_member's_sign": {"agree": 4, "disagree": 0}, "on_each_pair's_order": {"agree": 5, "disagree": 1}, "mean_difference": 4.52, "mean_absolute_difference_as_percent_of_the_mean_size": 9.7, "mean_absolute_difference_in_changes_between_members_as_percent_of_their_mean_size": 32.5}}}, {"quantity": "the polarisation that reverses across the cation planes, in μC/cm²", "methods_and_checks": ["DFT, from structures that the learned potential PET-MAD proposed. Each semilocal functional has its own relaxations, and any other method is a single point on those of r²SCAN+rVV10. The nearest checks against measurements follow, for r²SCAN+rVV10. The polarisation by the tetragonal route, against spontaneous ones inferred from Y-doped HfO2 films: 12% off on 3 values (mark 20%). This met our marks. That polarisation, against √3 times the remanent one of (111) HfO2 films with Ce, Y or Zr: 2.1 times as large on 5 values (mark 20%); the changes are 46% off; 2 of 2 go the right way. This missed our marks. A remanent value counts only the part of a film that is polar and switches."], "members": [{"member": "n = 0 (Zr32O64)", "r²SCAN+rVV10": 66.5, "r²SCAN": 67.8, "PBEsol": 66.2, "LDA": 66.1}, {"member": "n = 1 (Zr30ScVO64)", "r²SCAN+rVV10": 71.2, "r²SCAN": 73.1, "PBEsol": 70.6, "LDA": 69.9}, {"member": "n = 2 (Zr28Sc2V2O64)", "r²SCAN+rVV10": 79.3, "r²SCAN": 82.0, "PBEsol": 78.5, "LDA": 76.5}, {"member": "n = 3 (Zr26Sc3V3O64)", "r²SCAN+rVV10": 77.8, "r²SCAN": 79.1, "PBEsol": 77.2, "LDA": 76.2}], "agreement": {"margin": 0.3, "all methods": {"on_each_member's_sign": {"agree": 4, "disagree": 0}, "on_each_pair's_order": {"agree": 5, "disagree": 0, "too_close_to_tell": 1}}, "r²SCAN against r²SCAN+rVV10": {"on_each_member's_sign": {"agree": 4, "disagree": 0}, "on_each_pair's_order": {"agree": 6, "disagree": 0}, "mean_difference": 1.8, "mean_absolute_difference_as_percent_of_the_mean_size": 2.4, "mean_absolute_difference_in_changes_between_members_as_percent_of_their_mean_size": 10.7}, "PBEsol against r²SCAN+rVV10": {"on_each_member's_sign": {"agree": 4, "disagree": 0}, "on_each_pair's_order": {"agree": 6, "disagree": 0}, "mean_difference": -0.575, "mean_absolute_difference_as_percent_of_the_mean_size": 0.8, "mean_absolute_difference_in_changes_between_members_as_percent_of_their_mean_size": 3.3}, "LDA against r²SCAN+rVV10": {"on_each_member's_sign": {"agree": 4, "disagree": 0}, "on_each_pair's_order": {"agree": 5, "disagree": 0, "too_close_to_tell": 1}, "mean_difference": -1.52, "mean_absolute_difference_as_percent_of_the_mean_size": 2.1, "mean_absolute_difference_in_changes_between_members_as_percent_of_their_mean_size": 16.7}}}]}